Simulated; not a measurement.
{"formula": "CsSCN", "space_group": "Pnma", "property": "cell", "units": {"volume": "Å³ per atom", "a": "Å", "b": "Å", "c": "Å"}, "notes": ["A calculated cell leaves out zero-point and thermal expansion, unless its method names them.", "The starting structure is a calculated one from the Materials Project, with 16 atoms in the primitive cell.", "A method without structure_from relaxed the crystal itself. Its time sums all of its runs on this crystal, with any search of magnetic orders. A method with structure_from starts from that ground state, whose runs its time leaves out, and so does one with relaxed_again_from, which then relaxes the crystal by its own method. Runs on elements and free atoms, which many crystals share, are mostly left out too. Machines differ, so like runs' times can differ severalfold. K-points are counted before symmetry."], "caution": "Some of these results are doubtful; see the notes after them.", "calculated": {"the local density approximation": [{"method": "LDA", "program": "our DFT code", "values": {"volume": 23.39, "a": 7.658, "b": 6.026, "c": 8.108}, "vCPU_hours": 0.064, "longest_run": "Our DFT code, LDA single point (16 atoms, 24 k-points, spin-polarised): 14 s on 4 vCPUs (Intel Xeon)"}], "GGAs": [{"method": "AM05", "program": "VASP 6.6.1", "values": {"volume": 28.44, "a": 8.173, "b": 6.585, "c": 8.455}}, {"method": "BLYP", "program": "our DFT code", "caution": "Some of these results are doubtful; see the notes after them.", "values": {"volume": 35.65, "a": 8.547, "b": 7.484, "c": 8.916}, "vCPU_hours": 0.11, "longest_run": "Our DFT code, BLYP relaxation (16 atoms, 24 k-points, 12 steps): 27 s on 4 vCPUs (Intel Xeon)"}, {"method": "PBE", "program": "our DFT code", "values": {"volume": 28.85, "a": 8.219, "b": 6.598, "c": 8.51}, "vCPU_hours": 0.11, "longest_run": "Our DFT code, PBE relaxation (16 atoms, 24 k-points, 7 steps): 18 s on 4 vCPUs (Intel Xeon)"}, {"method": "PBEsol", "program": "our DFT code", "values": {"volume": 25.64, "a": 7.95, "b": 6.247, "c": 8.262}, "vCPU_hours": 0.057, "longest_run": "Our DFT code, PBEsol relaxation (16 atoms, 24 k-points, 7 steps): 15 s on 4 vCPUs (Intel Xeon)"}, {"method": "revPBE", "program": "our DFT code", "caution": "Some of these results are doubtful; see the notes after them.", "values": {"volume": 36.85, "a": 8.605, "b": 7.575, "c": 9.044}, "vCPU_hours": 0.13, "longest_run": "Our DFT code, revPBE relaxation (16 atoms, 24 k-points, 11 steps): 27 s on 4 vCPUs (Intel Xeon)"}, {"method": "RPBE", "program": "our DFT code", "caution": "Some of these results are doubtful; see the notes after them.", "values": {"volume": 37.12, "a": 8.632, "b": 7.603, "c": 9.051}, "vCPU_hours": 0.13, "longest_run": "Our DFT code, RPBE relaxation (16 atoms, 24 k-points, 11 steps): 26 s on 4 vCPUs (Intel Xeon)"}, {"method": "PBEsol, at 300 K with vibrations, on the crystal relaxed again in that", "program": "Our DFT code; the learned potential PET-OMAD; the learned potential PET-MAD; the learned potential PET-OMat", "relaxed_again_from": "r²SCAN+rVV10", "calculation": "quasi-harmonic phonons", "notes": ["Learned potentials only chose its wavevectors and screened its stability."], "values": {"volume": 27.24}, "details": {"volume": "and 25.65 without them"}, "vCPU_hours": 1.8, "longest_run": "Our DFT code, PBEsol single point (32 atoms, 18 k-points): 46 s on 4 vCPUs (Intel Xeon)"}], "GGAs with dispersion forces": [{"method": "BEEF-vdW", "program": "VASP 6.6.1", "values": {"volume": 29.44, "a": 8.311, "b": 6.574, "c": 8.621}}, {"method": "optB86b-vdW", "program": "VASP 6.6.1", "values": {"volume": 25.59, "a": 7.924, "b": 6.201, "c": 8.331}}, {"method": "optB88-vdW", "program": "VASP 6.6.1", "values": {"volume": 25.69, "a": 7.939, "b": 6.207, "c": 8.339}}, {"method": "PBE+D3", "program": "our DFT code", "values": {"volume": 26.56, "a": 8.045, "b": 6.327, "c": 8.348}, "vCPU_hours": 0.097, "longest_run": "Our DFT code, PBE+D3 single point (16 atoms, 96 k-points): 15 s on 4 vCPUs (Intel Xeon)"}, {"method": "rev-vdW-DF2", "program": "VASP 6.6.1", "values": {"volume": 25.76, "a": 7.956, "b": 6.219, "c": 8.331}}, {"method": "revPBE+D3", "program": "our DFT code", "values": {"volume": 27.7, "a": 8.132, "b": 6.457, "c": 8.44}, "vCPU_hours": 0.11, "longest_run": "Our DFT code, revPBE+D3 relaxation (16 atoms, 24 k-points, 6 steps): 14 s on 4 vCPUs (Intel Xeon)"}, {"method": "rVV10", "program": "VASP 6.6.1", "values": {"volume": 25.45, "a": 7.936, "b": 6.193, "c": 8.286}}, {"method": "vdW-DF-cx", "program": "VASP 6.6.1", "values": {"volume": 25.73, "a": 7.933, "b": 6.223, "c": 8.339}}, {"method": "vdW-DF2", "program": "VASP 6.6.1", "values": {"volume": 27.65, "a": 8.206, "b": 6.381, "c": 8.45}}, {"method": "vdW-DF3-opt2", "program": "VASP 6.6.1", "values": {"volume": 25.27, "a": 7.894, "b": 6.173, "c": 8.297}}], "meta-GGAs": [{"method": "LAK", "program": "VASP 6.6.1", "values": {"volume": 26.14, "a": 8.001, "b": 6.255, "c": 8.357}}, {"method": "MS2", "program": "VASP 6.6.1", "values": {"volume": 26.99, "a": 8.114, "b": 6.352, "c": 8.38}}, {"method": "revTPSS", "program": "VASP 6.6.1", "values": {"volume": 27.95, "a": 8.147, "b": 6.488, "c": 8.461}}, {"method": "r²SCAN", "program": "our DFT code", "values": {"volume": 26.71, "a": 8.06, "b": 6.307, "c": 8.409}, "vCPU_hours": 0.1, "longest_run": "Our DFT code, r²SCAN single point (16 atoms, 24 k-points, spin-polarised): 16 s on 4 vCPUs (Intel Xeon)"}, {"method": "r²SCAN", "program": "VASP 6.6.1", "values": {"volume": 26.7, "a": 8.044, "b": 6.309, "c": 8.417}}, {"method": "r²SCAN+D3", "program": "our DFT code", "values": {"volume": 25.94, "a": 7.958, "b": 6.231, "c": 8.368}, "vCPU_hours": 0.12, "longest_run": "Our DFT code, r²SCAN+D3 single point (16 atoms, 96 k-points): 17 s on 4 vCPUs (Intel Xeon)"}, {"method": "r²SCAN+D4", "program": "our DFT code", "values": {"volume": 26.16, "a": 7.986, "b": 6.252, "c": 8.382}, "vCPU_hours": 0.11, "longest_run": "Our DFT code, r²SCAN+D4 single point (16 atoms, 24 k-points, spin-polarised): 14 s on 4 vCPUs (Intel Xeon)"}, {"method": "r²SCAN+rVV10", "program": "our DFT code", "values": {"volume": 25.44, "a": 7.885, "b": 6.186, "c": 8.346}, "vCPU_hours": 0.11, "longest_run": "Our DFT code, r²SCAN+rVV10 single point (16 atoms, 24 k-points, spin-polarised): 16 s on 4 vCPUs (Intel Xeon)"}, {"method": "SCAN", "program": "VASP 6.6.1", "values": {"volume": 26.25, "a": 8.01, "b": 6.265, "c": 8.369}}, {"method": "r²SCAN+rVV10, at 300 K with vibrations", "program": "Our DFT code; the learned potential PET-OMAD; the learned potential PET-MAD; the learned potential PET-OMat", "structure_from": "r²SCAN+rVV10", "calculation": "quasi-harmonic phonons", "notes": ["Learned potentials only chose its wavevectors and screened its stability."], "values": {"volume": 26.48}, "details": {"volume": "and 25.44 without them"}, "vCPU_hours": 2.6, "longest_run": "Our DFT code, r²SCAN+rVV10 single point (32 atoms, 12 k-points): 31 s on 16 vCPUs (Intel Xeon)"}], "hybrid functionals": [{"method": "B3LYP", "program": "our DFT code", "caution": "Some of these results are doubtful; see the notes after them.", "values": {"volume": 34.03, "a": 8.441, "b": 7.331, "c": 8.798}, "vCPU_hours": 0.52, "longest_run": "Our DFT code, B3LYP relaxation (16 atoms, 8 k-points, 14 steps): 54 s on 16 vCPUs (AMD EPYC)"}, {"method": "HSE06", "program": "our DFT code", "values": {"volume": 28.1, "a": 8.174, "b": 6.513, "c": 8.445}, "vCPU_hours": 0.42, "longest_run": "Our DFT code, HSE06 relaxation (16 atoms, 8 k-points, 7 steps): 38 s on 16 vCPUs (Intel Xeon)"}, {"method": "HSE06+D3", "program": "our DFT code", "values": {"volume": 25.56, "a": 7.916, "b": 6.226, "c": 8.297}, "vCPU_hours": 0.28, "longest_run": "Our DFT code, r²SCAN+rVV10 single point (16 atoms, 24 k-points, spin-polarised): 16 s on 4 vCPUs (Intel Xeon)"}, {"method": "HSEsol", "program": "our DFT code", "values": {"volume": 25.81, "a": 7.971, "b": 6.265, "c": 8.27}, "vCPU_hours": 0.81, "longest_run": "Our DFT code, HSEsol relaxation (16 atoms, 8 k-points, 5 steps): 92 s on 16 vCPUs (AMD EPYC)"}, {"method": "PBE0", "program": "our DFT code", "values": {"volume": 28.0, "a": 8.197, "b": 6.49, "c": 8.42}, "vCPU_hours": 0.42, "longest_run": "Our DFT code, PBE0 single point with band energies (16 atoms, 3×3×3 k-mesh, bands at 4 k-points): 31 s on 16 vCPUs (Intel Xeon)"}, {"method": "r²SCAN0", "program": "our DFT code", "values": {"volume": 26.58, "a": 8.046, "b": 6.307, "c": 8.38}, "vCPU_hours": 0.46, "longest_run": "Our DFT code, r²SCAN0 relaxation (16 atoms, 8 k-points, 6 steps): 59 s on 16 vCPUs (AMD EPYC)"}, {"method": "r²SCANh", "program": "our DFT code", "values": {"volume": 26.69, "a": 8.047, "b": 6.312, "c": 8.407}, "vCPU_hours": 0.29, "longest_run": "Our DFT code, r²SCANh relaxation (16 atoms, 8 k-points, 6 steps): 23 s on 16 vCPUs (AMD EPYC)"}]}, "without_a_value": [{"methods": ["OFR2 in VASP"], "why": "Our set-up doesn't run it."}, {"methods": ["AFQMC on the volume"], "why": "Our set-up doesn't run it: The RPA that corrects AFQMC could outlast the 20 hours that a run is given here. That limit goes by the cell's volume and electrons, the number of its symmetry operations, and an estimate of its k-mesh, which changes in steps, so that a slightly larger cell can be within it."}], "notes_on_the_results": {"notes_on_several_methods": [{"methods": ["BLYP", "revPBE", "RPBE", "B3LYP"], "note": "Its relaxation moved far from the starting structure, so its bonding may differ from the real crystal's."}]}}